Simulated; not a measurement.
{"formula": "Ca2PtZn", "space_group": "Amm2", "property": "electric field gradients and quadrupole couplings", "method": {"name": "r²SCAN", "program": "dft", "known_error": "These runs use's own PAW data, which differ from the ground state's."}, "notes": ["The gradients are for atoms at rest. Vzz is the tensor's principal value of largest size. A coupling is the size of eQVzz/h, for the isotope's tabulated quadrupole moment Q (Stone, IAEA, INDC(NDS)-0833, 2021). A site's number counts its element's sites in the structure's order.", "Spin–orbit coupling is left out, which can move the gradients at and beside Pt. In our tests it moved some heavy elements' by next to nothing, and Bi's in Bi₂Se₃ by over half.", "We haven't compared a gradient at Pt with measurement, so the known error doesn't cover it."], "caution": "Some of these results are doubtful; see the notes after them.", "structure": {"cell": {"a": 4.304, "b": 4.212, "c": 10.744}, "sites": [["Ca", "2a", 0, 0, 0], ["Ca", "2b", 0.5, 0, 0.2853], ["Pt", "2a", 0, 0, 0.7071], ["Zn", "2b", 0.5, 0, 0.5827]], "relaxed_in": "r²SCAN", "starting_structure": "a calculated one from the Alexandria database"}, "values": {"sites": {"Ca1": {"Vzz_1e21_V_per_m2": 1.46, "asymmetry": 0.36, "isotope": "43Ca", "quadrupole_coupling_size_MHz": 1.44, "highest_NQR_line_MHz": 0.304}, "Ca2": {"Vzz_1e21_V_per_m2": 1.68, "asymmetry": 0.83, "isotope": "43Ca", "quadrupole_coupling_size_MHz": 1.66, "highest_NQR_line_MHz": 0.329}, "Pt": {"Vzz_1e21_V_per_m2": 14.5, "asymmetry": 0.59, "Vzz_axis": "along b"}, "Zn": {"Vzz_1e21_V_per_m2": 5.77, "asymmetry": 0.98, "isotope": "67Zn", "quadrupole_coupling_size_MHz": 17.0, "highest_NQR_line_MHz": 4.51}}}, "ground_state": {"method": "r²SCAN", "program": "dft", "energy_above_hull_meV_per_atom": 13, "magnetic_order": "none"}, "notes_on_the_results": {"notes": ["By Löwdin's projections in the DFT code, Pt's d orbitals hold 9.29 electrons, and dxy + dx²−y² − (dxz + dyz)/2 − dz² is −0.03, with z along the axis of Vzz. These counts move charge from anions to cations, so they compare only between sites with like neighbours, and to about 0.03 electron. A positive imbalance makes Vzz more positive, but uneven p orbitals, which aren't counted, often outweigh it.", "The gradient at Pt is what is left of large parts that cancel.", "At Ca1, Ca2 and Zn, a coarser mesh of k-points may change the gradient by up to a quarter, or by 0.04 × 10²¹ V/m² where it is small.", "Where the asymmetry is near 1, Vzz's sign and axis say little.", "The remaining notes are on the crystal's structure and ground state.", "The crystal lies 13 meV per atom above another structure of this formula, one from OQMD in space group P2_1/m."]}, "run_times": {"this_property": ["r²SCAN single point with electric field gradients (4 atoms, 10,880 k-points): 5.2 min on 4 vCPUs (Intel Xeon).", "r²SCAN single point with electric field gradients on a coarser k-mesh as a check (4 atoms, 4,200 k-points): 69 s on 4 vCPUs (Intel Xeon).", "r²SCAN single point (4 atoms, 2,304 k-points): 45 s on 4 vCPUs (AMD EPYC).", "Together these used 29 vCPU-minutes."]}}